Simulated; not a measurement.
{"formula": "Rb2Cd2Si2O7", "space_group": "P-31m", "property": "Bader charges", "method": {"name": "r²SCAN, with Bader's analysis of the density", "program": "our DFT code", "known_error": "In our tests on over 100 crystals, our DFT code's and VASP's mean charges of an element differed by 0.01 e in the median, and by about 0.3 e at most, in perchlorates, where our DFT code's match a calculation with all the electrons."}, "notes": ["Sites are numbered by element in the order of the structure's list, and are given only where an element's atoms differ by 0.05 e or more.", "A Bader charge is not an oxidation state: in a salt it's usually smaller, and in an alloy it also counts how the atoms share the space.", "Our own script averages the atoms' charges, and gives any maximum of the density on a bond between two like atoms of a non-metal or metalloid to those atoms.", "The remaining notes are on the crystal's structure and ground state.", "The gap in r²SCAN is typically 20 to 30% too narrow, by our tests."], "structure": {"cell": {"a": 5.421, "c": 6.894}, "sites": [["Rb", "2c", "1/3", "2/3", 0], ["Cd", "2d", "1/3", "2/3", 0.5], ["Si", "2e", 0, 0, 0.2469], ["O", "1a", 0, 0, 0], ["O", "6k", 0.2911, 0, 0.3071]], "relaxed_in": "r²SCAN", "starting_structure": "a calculated one, made by putting other elements into a structure from the Materials Project or the Crystallography Open Database and relaxing it with the learned potential PET-OMat"}, "values": {"mean_charges_e": {"Rb": 0.84, "Cd": 1.36, "Si": 3.29, "O": -1.57}, "charges_of_unlike_sites_e": {"O1": -1.7, "O2": -1.55}, "mean_basin_volumes_Å3": {"Rb": 20.3, "Cd": 14.0, "Si": 2.9, "O": 14.4}}, "ground_state": {"method": "r²SCAN", "program": "our DFT code", "energy_above_hull_meV_per_atom": 21, "magnetic_order": "none"}, "run_times": {"this_property": ["Our DFT code, r²SCAN single point with Bader charges (13 atoms, 294 k-points): 33 s on 4 vCPUs (Intel Xeon)."]}}